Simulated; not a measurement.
{"material": "AlN with In on 16.7% of the cation sites and Y on 16.7% of the cation sites, stress-free", "series": ["AlN with 8 X on cation sites and 8 Y on cation sites, in a cell of 48 formula units, stress-free: the element X changes", "AlN with n In on cation sites and n Y on cation sites, in a cell of 48 formula units, stress-free: the number n changes", "AlN with 8 In on cation sites and 8 X on cation sites, in a cell of 48 formula units, stress-free: the element X changes"], "method": "Plane-wave PAW DFT in our DFT code, with static nuclei, in a neutral periodic cell of 48 formula units, Al32In8Y8N48. Structures were searched with the learned potential PET-MAD, which also proposed the steps, and relaxed on r²SCAN+rVV10's forces at the k-point (¼, ¼, ¼). Values in r²SCAN, PBEsol and LDA are each relaxed again in that functional, on its own lattice, and HSE06's are single points on the r²SCAN+rVV10 structures. Energies, gaps and charges are taken on four k-points that include Γ, after a search for lower electronic states, which also tries spin in the main method, and in the others if the gap is narrow. A gap is between the last filled and the first empty level there, a defect's included. The smooth cutoff is centred at 570 eV, or 510 eV in HSE06. The cell's size and c/a are free, and it keeps its hexagonal shape. The cations are in one fixed quasi-random arrangement. Coordinations are Hoppe's effective ones, with their weighted bond lengths. The dopants' and vacancies' sites aren't searched again in the reversed state, so it can differ in energy. Uniform reversal is a climbing elastic band on which the columns of atoms along c are held in step. The atoms are otherwise free. A barrier is its top over the starting state. That top wasn't tested for a second unstable direction, so a lower way may lie beside it. The polarisation is half the charge that a reversal moves along c, by Berry phases. Those phases, and the images' and the reversed state's energies, are at (¼, ¼, ¼). The steepest slope is the field along c at which the band's own path would run downhill throughout. Nothing is relaxed in a field, so it only estimates the intrinsic coercive field. Real films switch by nuclei and moving walls, at lower fields. The free path holds no atoms, and its barrier depends on the cell's size. It was searched with PET-MAD, on which its way between the saddles rests. The other methods have only the saddle that is highest in the main one.", "known_errors": ["The checks against measurements give mean differences, for r²SCAN+rVV10 unless another method is named. Our marks were set beforehand. A value's is in brackets, and changes between compositions or stresses have to be within 50% of their size, with 80% going the right way.", "The polarisation, against the remanent one of AlScN, AlBN, AlYN, AlGdN, GaScN and ZnMgO films: 7% off on 15 values (mark 10%); the changes are 37% off; 6 of 6 go the right way. This met our marks.", "The steepest slope of a uniform reversal's energy against its polarisation, in stress-free cells, against alloy films' coercive fields: 4.0 times as large on 9 values (mark 50%). This missed our marks. In clamped AlScN it's 6 times. Films switch by nuclei and moving walls.", "That slope's relative changes, against those of coercive fields: the changes are 39% off; 12 of 14 go the right way. This met our marks.", "Barriers have no measured values. Other dopants weren't checked, nor the effects of vacancies.", "VASP's r²SCAN+rVV10 differs by 1% on 6 barriers (of 228 meV per formula unit on average).", "In undoped crystals, on 24 barriers (of 409 meV per formula unit on average), the differences from the RPA are 3% for r²SCAN+rVV10, 4% for r²SCAN, 8% for PBEsol, 4% for LDA and 2% for HSE06.", "The free path is searched twice, the second time harder, and the lower sound one is kept. ", "Our DFT code warns that the Berry phases' mesh is coarse, but 2×2×4 k-points changed 7 polarisations by 0.2% at most.", "Another quasi-random arrangement of the dopants changed 12 uniform barriers by 4% on average, and 19 meV per formula unit at most."], "starting_state": {"r²SCAN+rVV10": {"a_A": 3.29, "c_A": 5.207, "c_over_a": 1.583, "mean_u": 0.3851, "least_and_most_buckling_of_a_column_A": [0.28, 0.75], "volume_per_cation_site_A3": 24.4, "by_element": {"Al": {"coordination": 4.0, "bond_A": 1.915, "bader_charge_e": 2.49}, "In": {"coordination": 4.0, "bond_A": 2.142, "bader_charge_e": 1.51}, "Y": {"coordination": 4.0, "bond_A": 2.216, "bader_charge_e": 1.97}, "N": {"coordination": 3.5, "bond_A": 1.958, "bader_charge_e": -2.24}}}, "gap_eV": {"r²SCAN+rVV10": 2.66, "HSE06": 3.44}}, "uniform_reversal": {"by the layered hexagonal structure": {"motion": "Each buckled layer flattens, and buckles the other way.", "barrier_meV_per_formula_unit": {"r²SCAN+rVV10": 259.3, "r²SCAN": 267.7, "PBEsol": 221.0, "LDA": 223.9, "HSE06": 257.6}, "polarisation_uC_per_cm2": {"r²SCAN+rVV10": 116.9, "r²SCAN": 116.7, "PBEsol": 116.5, "LDA": 118.4}, "steepest_slope_as_a_field_there_and_back_MV_per_cm": {"r²SCAN+rVV10": [27.9, 28.5], "r²SCAN": [28.9, 29.5], "PBEsol": [24.3, 24.8], "LDA": [24.9, 25.4]}, "reversed_state's_energy_meV_per_formula_unit": {"r²SCAN+rVV10": 0.1, "r²SCAN": 0.0, "PBEsol": -0.2, "LDA": 0.1}, "r²SCAN+rVV10": {"anions'_mean_travel_against_the_cations_A": 1.195, "effective_charge_of_an_anion_over_that_travel_e": -2.98, "images": {"charge_switched_uC_per_cm2": [0.0, 6.6, 16.1, 29.9, 50.4, 80.1, 118.8, 154.4, 183.0, 203.3, 217.2, 226.9, 233.8], "energy_meV_per_formula_unit": [0.0, 13.4, 51.3, 108.7, 176.5, 235.5, 259.3, 237.9, 180.7, 112.4, 53.4, 14.0, 0.1], "largest_force_left_eV_per_A": 0.03}}, "top": {"r²SCAN+rVV10": {"a_A": 3.472, "c_A": 4.504, "c_over_a": 1.297, "mean_u": 0.5016, "least_and_most_buckling_of_a_column_A": [-0.02, 0.01], "volume_per_cation_site_A3": 23.51, "by_element": {"Al": {"coordination": 4.1, "bond_A": 1.963, "bader_charge_e": 2.5}, "In": {"coordination": 4.6, "bond_A": 2.175, "bader_charge_e": 1.58}, "Y": {"coordination": 4.7, "bond_A": 2.235, "bader_charge_e": 1.97}, "N": {"coordination": 4.0, "bond_A": 2.016, "bader_charge_e": -2.26}}}, "gap_eV": {"r²SCAN+rVV10": 2.06, "HSE06": 2.77}}}}, "lowest_free_path_found": {"search": "PET-MAD relaxed 10 paths, towards 1 reversed state. The one that was kept, by its r²SCAN+rVV10 top, began as the route by the layered hexagonal structure, taken by single columns. It has 18 high summits in PET-MAD, of which r²SCAN+rVV10 refined 1.", "barrier_meV_per_formula_unit": {"r²SCAN+rVV10": 67.1, "r²SCAN": 60.7, "PBEsol": 66.3, "LDA": 71.3, "HSE06": 59.2}, "r²SCAN+rVV10": {"barrier_eV_per_cell": 3.22, "barrier_over_the_lowest_uniform_one": 0.26, "columns_at_the_top": {"under a fifth of the way": 13, "on their way": 1, "over four fifths of the way": 10}}, "top": {"r²SCAN+rVV10": {"a_A": 3.295, "c_A": 5.328, "c_over_a": 1.617, "mean_u": 0.4837, "least_and_most_buckling_of_a_column_A": [-0.76, 0.81], "volume_per_cation_site_A3": 25.05, "by_element": {"Al": {"coordination": 3.9, "bond_A": 1.905, "bader_charge_e": 2.49}, "In": {"coordination": 4.0, "bond_A": 2.152, "bader_charge_e": 1.53}, "Y": {"coordination": 4.0, "bond_A": 2.217, "bader_charge_e": 1.99}, "N": {"coordination": 3.5, "bond_A": 1.949, "bader_charge_e": -2.25}}}, "gap_eV": {"r²SCAN+rVV10": 2.57, "HSE06": 3.32}}}, "changes": {"from": "AlN, stress-free", "the barrier to uniform reversal by the layered hexagonal structure, in meV per formula unit": {"r²SCAN+rVV10": 33.1, "r²SCAN": 32.9, "PBEsol": 26.5, "LDA": 29.8, "HSE06": 34.0, "methods_agree_on_the_sign": "yes"}, "the barrier on the lowest free path found, in meV per formula unit": {"r²SCAN+rVV10": -27.9, "r²SCAN": -30.7, "PBEsol": -26.2, "LDA": -24.7, "HSE06": -32.8, "methods_agree_on_the_sign": "yes"}, "the polarisation that reverses by the layered hexagonal structure, in μC/cm²": {"r²SCAN+rVV10": -18.1, "r²SCAN": -18.0, "PBEsol": -17.3, "LDA": -17.6, "methods_agree_on_the_sign": "yes"}}, "r²SCAN+rVV10_structure_at_the_top_by_the_layered_hexagonal_structure": {"cell_A": [[10.417, 0.0, 0.0], [0.0, 12.028, 0.0], [0.0, 0.0, 9.008]], "fractional_positions": {"Al": "0.9947 0.0177 0.9683; 0.1569 0.2447 0.9729; 0.9931 0.1610 0.2326; 0.9923 0.0106 0.4752; 0.1526 0.2473 0.4705; 0.9926 0.1681 0.7100; 0.1554 0.4078 0.7164; 0.9984 0.6780 0.2282; 0.1536 0.9307 0.2270; 0.9897 0.4992 0.4807; 0.9889 0.6692 0.7128; 0.1535 0.9296 0.7155; 0.3274 0.1689 0.2273; 0.5061 0.4061 0.2257; 0.5102 0.2448 0.4666; 0.3400 0.4897 0.9672; 0.5088 0.7456 0.9481; 0.5057 0.9222 0.2327; 0.5143 0.7532 0.4881; 0.5092 0.9151 0.7092; 0.8338 0.2445 0.9582; 0.6733 0.1574 0.2395; 0.6728 0.9971 0.4739; 0.8320 0.2452 0.4824; 0.6749 0.1583 0.7032; 0.8314 0.4112 0.7125; 0.6657 0.5002 0.9560; 0.8409 0.9245 0.2394; 0.6735 0.4990 0.4834; 0.8343 0.7540 0.4791; 0.6762 0.6693 0.7126; 0.8373 0.9223 0.7054", "In": "0.1615 0.4091 0.2232; 0.3343 0.9984 0.9735; 0.3378 0.0059 0.4706; 0.3261 0.1681 0.7190; 0.5099 0.4115 0.7185; 0.3338 0.6667 0.7200; 0.6700 0.9963 0.9712; 0.8299 0.7615 0.9660", "Y": "0.9979 0.4940 0.9639; 0.1656 0.7633 0.9663; 0.1611 0.7584 0.4740; 0.5070 0.2475 0.9739; 0.3430 0.6677 0.2164; 0.3352 0.4850 0.4747; 0.8281 0.4061 0.2269; 0.6738 0.6700 0.2235", "N": "0.9949 0.0072 0.2309; 0.1549 0.2311 0.2311; 0.9926 0.1680 0.4787; 0.1396 0.4055 0.4800; 0.9941 0.0087 0.7145; 0.1465 0.2505 0.7151; 0.9947 0.1748 0.9661; 0.1828 0.4012 0.9625; 0.9988 0.5216 0.2372; 0.1505 0.7672 0.2225; 0.9810 0.6583 0.4879; 0.1493 0.9393 0.4707; 0.9956 0.4970 0.7116; 0.1441 0.7674 0.7200; 0.9934 0.6686 0.9581; 0.1458 0.9420 0.9740; 0.3372 0.0020 0.2269; 0.5076 0.2416 0.2351; 0.3311 0.1901 0.4590; 0.5265 0.4034 0.4688; 0.3320 0.9844 0.7186; 0.5160 0.2332 0.7050; 0.3137 0.1729 0.9889; 0.5070 0.4301 0.9723; 0.3478 0.4801 0.2110; 0.5070 0.7723 0.2226; 0.3568 0.6728 0.4738; 0.5173 0.9122 0.4829; 0.3176 0.4845 0.7318; 0.5202 0.7556 0.7159; 0.3542 0.6562 0.9623; 0.5026 0.9011 0.9607; 0.6688 0.9975 0.2404; 0.8328 0.2263 0.2323; 0.6714 0.1600 0.4725; 0.8309 0.4111 0.4852; 0.6726 0.9988 0.7060; 0.8305 0.2464 0.7091; 0.6877 0.1649 0.9713; 0.8108 0.4017 0.9546; 0.6500 0.4916 0.2259; 0.8537 0.7681 0.2418; 0.6722 0.6664 0.4834; 0.8374 0.9210 0.4756; 0.6842 0.5088 0.7136; 0.8321 0.7592 0.7066; 0.6616 0.6598 0.9539; 0.8513 0.9302 0.9715"}}, "run_times": ["one route's r²SCAN+rVV10 relaxations and elastic bands in our DFT code, with starts and steps from PET-MAD (96 atoms): 588 s on 8 vCPUs (AMD EPYC 9755).", "a search for paths with PET-MAD, and its r²SCAN+rVV10 saddles in our DFT code, 2 runs (96 atoms): 2,024 to 4,715 s each on 16 vCPUs (Intel Xeon 6975P-C).", "r²SCAN+rVV10 single points in our DFT code, with a search for lower electronic states and Bader charges (96 atoms): 644 s on 8 vCPUs (AMD EPYC 9755).", "the phases, bands and saddle relaxed again in r²SCAN, in our DFT code, with steps from PET-MAD (96 atoms): 620 s on 8 vCPUs (AMD EPYC 9755).", "r²SCAN single points in our DFT code, with a search for lower electronic states (96 atoms): 296 s on 8 vCPUs (AMD EPYC 9755).", "the phases, bands and saddle relaxed again in PBEsol, in our DFT code, with steps from PET-MAD (96 atoms): 457 s on 8 vCPUs (AMD EPYC 9755).", "PBEsol single points in our DFT code, with a search for lower electronic states (96 atoms): 82 s on 8 vCPUs (AMD EPYC 9755).", "the phases, bands and saddle relaxed again in LDA, in our DFT code, with steps from PET-MAD (96 atoms): 357 s on 8 vCPUs (AMD EPYC 9755).", "LDA single points in our DFT code, with a search for lower electronic states (96 atoms): 68 s on 8 vCPUs (AMD EPYC 9755).", "HSE06 single points in our DFT code, with a search for lower electronic states (96 atoms): 38 s on one H100.", "r²SCAN+rVV10 single points in our DFT code, with a search for lower electronic states and Berry phases (96 atoms): 394 s on 8 vCPUs (AMD EPYC 9755).", "r²SCAN single points in our DFT code, with a search for lower electronic states and Berry phases (96 atoms): 406 s on 8 vCPUs (AMD EPYC 9755).", "PBEsol single points in our DFT code, with a search for lower electronic states and Berry phases (96 atoms): 114 s on 8 vCPUs (Intel Xeon 6975P-C).", "LDA single points in our DFT code, with a search for lower electronic states and Berry phases (96 atoms): 91 s on 8 vCPUs (AMD EPYC 9755)."]}